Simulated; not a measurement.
{"material": "amorphous SiO₂/largely crystalline HfO₂ with an oxide layer of 75% Li and 25% Al", "family": "dipole layers between amorphous silica and largely crystalline hafnia", "design": {"dopant": "Al", "codopant": "Li", "share": 75}, "added_cations_1e14_per_cm2": {"Al": 1.81, "Li": 5.44}, "method": "Learned potentials made this structure. NEP89 quenched the two films, and PET-MAD relaxed them, and then, with every mass set to 25 u, melted the middle of the stack at 5000 K, held it at 3200 K for 4.5 ps, cooled it to 1400 K in 9 ps and then to 100 K, and relaxed it. r²SCAN at 500 eV (PAW, Γ point, dipole correction) then relaxed it for up to 12 steps, towards 0.12 eV/Å. Atoms tagged 0 stayed where the potentials put them, and those tagged 2 moved as one body. The undoped stacks' and crystalline oxides' values were calculated beforehand in the DFT code, with the same PAW files. A threshold shift is the vacuum step of a blank, which is the same stack with a layer of HfO₂, less this stack's.", "check_against_measurements": "This method missed its check: for six elements, differences between mean shifts were 0.32 V off, where 0.25 was allowed and predicting no change gives 0.44. That supports a large change's direction, and not its size. The other quantities are unchecked. Measured with Al alone, in other stacks: +40 mV for each 10¹⁴/cm² (Suarez-Segovia et al., IEEE Electron Device Letters), and +0.12 V for 0.56 nm of its oxide (Zheng et al., IEEE Transactions on Electron Devices, 2022). No measured shift was compared for Li.", "limits": "There is no silicon channel, gate metal or fixed charge, and the layer was put at the interface by hand. The potentials have no explicit long-range electrostatics. PET-MAD's energies favour large dipoles more than r²SCAN's do, so it probably exaggerates differences between layers. The slab's free faces can set its gap. The melt's height is fixed by an assumed volume for each oxide, which the added thickness mostly repeats.", "note": "This is one small glass. Its step scatters from glass to glass by 0.6 to 1.2 V, depending on the layer, so only the mean of many is a prediction. A state's shares are as the DFT code divides it among the atoms, and another division would give other shares.", "zero_of_the_shifts": "The blank only adds HfO₂ to HfO₂, which should shift nothing, yet its vacuum step lies 0.26 ± 0.05 V from that of the stack with no layer, for an unknown cause. So the zero of these shifts is unsure by about that much, and those from the blank were mostly more negative than the measured ones.", "threshold_shift_of_all_cells_V": {"mean": -0.633, "standard_error": 0.081, "cells": 126, "mean_from_the_stack_with_no_layer": -0.372}, "r2SCAN": {"vacuum_step_hafnia_less_silica_eV": 1.127, "slab_gap_eV": 2.879, "highest_filled_state_shares": {"O": 0.96, "Si": 0.0, "Hf": 0.04, "Li": 0.0, "Al": 0.0}, "lowest_empty_state_shares": {"O": 0.62, "Si": 0.32, "Hf": 0.0, "Li": 0.05, "Al": 0.0}, "threshold_shift_V": -2.686, "largest_force_left_eV_per_angstrom": 0.11, "dopants": {"Al": {"effective_coordination_number": 3.94, "oxygen_bond_angstrom": 1.745, "share_of_its_oxygens_on_Si": 0.88, "share_of_its_oxygens_on_Hf": 0.12}, "Li": {"effective_coordination_number": 3.23, "oxygen_bond_angstrom": 1.987, "share_of_its_oxygens_on_Si": 0.76, "share_of_its_oxygens_on_Hf": 0.52}}, "Si_O_Si_bridges": 35, "oxygens_on_one_Si": 26, "O_O_bonds": 0}, "structure_from_the_learned_potentials": {"cell_angstrom": [10.5, 10.5, 28.0], "elements": "O O Si O O O O Si Si O O Si O O O Si O O Si Si Si O O Si O O O Si O O Si Si O O O O O Si Si O O O Si Si O O Si O O Si O O O O O O O O O Si O Si Si O O O O Si Si O O Si O Hf O Hf O Hf Hf O O Hf Hf O O O O Hf O O O O O O O Hf O Hf O Hf O Hf O O Hf O O Hf O O O Hf O Hf O O O O O Hf O O O Hf O O O O Hf Hf O Hf Hf Hf O O O Hf O O O O O Hf Li O O Li Al O Li Al O Li O Li Li O", "tags": "01110100010100111001001000001100110001001010111011101010000110101111011111221112112122221122211211111212211122222222111112111212122112122221122211111111111111", "positions_angstrom": [[2.293, 9.936, 7.436], [7.739, 0.541, 10.277], [6.301, 8.107, 16.391], [2.069, 5.028, 11.72], [10.026, 10.475, 7.641], [9.965, 5.983, 12.177], [7.614, 9.796, 6.332], [3.198, 8.731, 6.842], [0.568, 2.601, 8.909], [9.264, 10.022, 14.649], [9.346, 1.275, 5.544], [9.014, 7.271, 12.75], [1.461, 1.271, 8.917], [9.196, 4.045, 5.676], [6.208, 4.232, 10.24], [5.3, 5.418, 9.633], [9.834, 8.601, 12.264], [6.15, 9.936, 8.488], [1.002, 10.329, 8.336], [6.704, 3.721, 11.723], [3.392, 6.002, 7.718], [3.493, 7.612, 7.995], [5.726, 2.6, 12.236], [0.441, 7.893, 6.041], [5.853, 1.203, 6.526], [0.282, 7.858, 7.683], [1.754, 5.787, 7.784], [6.083, 5.442, 6.983], [4.974, 8.96, 16.79], [5.066, 0.257, 10.743], [0.398, 6.431, 8.493], [9.341, 2.633, 6.465], [6.925, 4.994, 12.667], [2.981, 2.362, 11.524], [2.081, 8.043, 5.77], [0.166, 2.857, 7.367], [4.703, 9.292, 6.36], [1.804, 3.446, 11.424], [6.062, 10.117, 6.872], [10.09, 9.16, 5.46], [3.196, 1.86, 18.303], [6.029, 2.026, 8.987], [3.905, 4.736, 15.364], [9.2, 10.286, 6.236], [0.448, 9.554, 9.674], [1.271, 3.655, 9.866], [2.711, 8.583, 12.838], [9.614, 5.577, 7.898], [9.764, 0.652, 11.758], [7.933, 10.434, 15.489], [9.653, 2.224, 9.622], [6.267, 6.156, 8.426], [6.674, 0.076, 14.49], [4.55, 5.86, 6.517], [1.976, 9.786, 11.992], [10.116, 6.56, 5.53], [7.469, 5.895, 6.21], [5.995, 3.833, 6.987], [8.076, 2.392, 7.445], [6.196, 0.58, 9.677], [5.012, 6.472, 10.825], [9.087, 5.544, 6.321], [8.861, 1.656, 10.883], [3.85, 4.76, 8.688], [1.743, 7.341, 12.457], [4.673, 5.498, 14.185], [7.492, 7.559, 12.299], [0.994, 6.217, 11.598], [6.465, 2.39, 7.469], [8.191, 2.929, 11.638], [0.638, 6.64, 10.051], [2.22, 5.581, 17.683], [5.91, 1.674, 18.229], [8.009, 0.391, 18.431], [4.496, 0.574, 20.53], [7.988, 1.836, 22.109], [7.59, 9.207, 16.559], [1.324, 1.053, 18.411], [1.046, 2.91, 14.591], [6.234, 2.987, 22.538], [2.834, 3.66, 14.708], [5.74, 6.677, 12.981], [9.734, 4.422, 21.007], [2.629, 9.914, 18.856], [4.495, 5.824, 20.525], [9.741, 0.545, 22.483], [0.984, 0.579, 20.526], [4.49, 7.083, 22.106], [1.193, 0.952, 14.323], [6.628, 6.846, 17.279], [9.743, 8.237, 22.536], [7.991, 8.552, 20.723], [4.492, 8.551, 20.718], [4.102, 0.61, 16.184], [3.138, 5.783, 16.338], [4.488, 1.836, 22.109], [8.422, 4.779, 16.695], [4.75, 3.309, 18.325], [6.351, 9.796, 18.913], [9.837, 3.375, 17.328], [1.971, 7.044, 18.301], [0.985, 1.836, 22.108], [0.78, 5.013, 17.062], [0.985, 3.303, 20.717], [0.987, 7.087, 22.103], [2.601, 8.983, 14.416], [1.022, 2.372, 16.663], [9.831, 6.087, 15.9], [6.244, 0.546, 22.481], [4.488, 3.298, 20.714], [2.737, 5.794, 22.468], [9.74, 9.674, 21.01], [7.983, 5.829, 20.526], [2.736, 4.417, 21.004], [7.985, 3.302, 20.719], [0.979, 5.827, 20.523], [8.273, 1.153, 16.518], [5.967, 7.907, 14.773], [6.298, 4.464, 18.889], [0.725, 9.698, 15.111], [2.937, 4.518, 18.698], [2.738, 8.234, 22.534], [4.053, 0.589, 13.329], [4.536, 0.079, 18.154], [9.474, 4.443, 18.938], [6.238, 5.794, 22.482], [0.505, 7.813, 15.996], [6.238, 8.236, 22.54], [4.714, 9.928, 14.766], [6.243, 9.669, 21.012], [7.996, 0.578, 20.528], [0.48, 8.268, 18.015], [7.856, 5.731, 18.407], [6.236, 4.421, 21.009], [0.885, 10.132, 16.997], [9.735, 2.988, 22.536], [2.738, 0.545, 22.477], [7.989, 7.084, 22.11], [2.737, 2.986, 22.534], [4.699, 3.736, 16.391], [9.61, 9.641, 18.878], [0.99, 8.554, 20.712], [9.734, 5.795, 22.478], [2.741, 9.67, 21.009], [9.016, 9.806, 9.214], [10.066, 4.182, 14.908], [9.804, 1.769, 18.551], [3.342, 2.229, 16.132], [0.331, 9.764, 11.404], [0.682, 3.066, 12.537], [2.267, 0.922, 12.834], [4.48, 1.493, 11.931], [9.42, 7.006, 17.788], [4.763, 8.447, 10.718], [9.014, 6.94, 14.324], [9.294, 4.262, 13.008], [8.477, 9.969, 12.903], [4.285, 8.279, 12.591]]}, "structure_after_r2SCAN": {"cell_angstrom": [10.5, 10.5, 28.0], "elements": "O O Si O O O O Si Si O O Si O O O Si O O Si Si Si O O Si O O O Si O O Si Si O O O O O Si Si O O O Si Si O O Si O O Si O O O O O O O O O Si O Si Si O O O O Si Si O O Si O Hf O Hf O Hf Hf O O Hf Hf O O O O Hf O O O O O O O Hf O Hf O Hf O Hf O O Hf O O Hf O O O Hf O Hf O O O O O Hf O O O Hf O O O O Hf Hf O Hf Hf Hf O O O Hf O O O O O Hf Li O O Li Al O Li Al O Li O Li Li O", "tags": "01110100010100111001001000001100110001001010111011101010000110101111011111221112112122221122211211111212211122222222111112111212122112122221122211111111111111", "positions_angstrom": [[2.293, 9.936, 7.436], [7.71, 0.549, 10.275], [6.136, 8.149, 16.314], [1.988, 5.053, 11.712], [10.026, 10.475, 7.641], [9.835, 5.966, 12.084], [7.614, 9.796, 6.332], [3.198, 8.731, 6.842], [0.568, 2.601, 8.909], [9.064, 10.047, 14.551], [9.346, 1.275, 5.544], [8.859, 7.247, 12.644], [1.461, 1.271, 8.917], [9.196, 4.045, 5.676], [6.197, 4.243, 10.215], [5.28, 5.423, 9.626], [9.697, 8.58, 12.178], [6.15, 9.936, 8.488], [1.002, 10.329, 8.336], [6.649, 3.715, 11.704], [3.392, 6.002, 7.718], [3.493, 7.612, 7.995], [5.672, 2.567, 12.156], [0.441, 7.893, 6.041], [5.853, 1.203, 6.526], [0.282, 7.858, 7.683], [1.754, 5.787, 7.784], [6.083, 5.442, 6.983], [4.778, 8.962, 16.67], [5.007, 0.248, 10.706], [0.398, 6.431, 8.493], [9.341, 2.633, 6.465], [6.826, 4.979, 12.663], [2.921, 2.401, 11.458], [2.081, 8.043, 5.77], [0.166, 2.857, 7.367], [4.703, 9.292, 6.36], [1.737, 3.476, 11.391], [6.062, 10.117, 6.872], [10.09, 9.16, 5.46], [2.945, 1.834, 18.192], [6.029, 2.026, 8.987], [3.693, 4.699, 15.252], [9.2, 10.286, 6.236], [0.427, 9.551, 9.653], [1.255, 3.699, 9.813], [2.589, 8.557, 12.831], [9.614, 5.577, 7.898], [9.72, 0.637, 11.732], [7.743, 10.508, 15.381], [9.649, 2.222, 9.616], [6.267, 6.156, 8.426], [6.484, 0.119, 14.388], [4.55, 5.86, 6.517], [1.887, 9.735, 11.939], [10.116, 6.56, 5.53], [7.469, 5.895, 6.21], [5.995, 3.833, 6.987], [8.076, 2.392, 7.445], [6.171, 0.579, 9.681], [4.94, 6.479, 10.788], [9.087, 5.544, 6.321], [8.838, 1.667, 10.874], [3.85, 4.76, 8.688], [1.578, 7.325, 12.531], [4.502, 5.47, 14.098], [7.354, 7.547, 12.154], [0.89, 6.222, 11.599], [6.465, 2.39, 7.469], [8.144, 2.936, 11.612], [0.624, 6.671, 10.041], [1.978, 5.545, 17.54], [5.669, 1.648, 18.126], [7.758, 0.362, 18.31], [4.239, 0.528, 20.396], [7.731, 1.79, 21.974], [7.387, 9.304, 16.485], [1.077, 1.027, 18.317], [0.845, 2.867, 14.524], [5.977, 2.941, 22.403], [2.629, 3.63, 14.574], [5.628, 6.666, 12.983], [9.478, 4.376, 20.872], [2.366, 9.873, 18.716], [4.239, 5.778, 20.39], [9.484, 0.499, 22.349], [0.728, 0.533, 20.391], [4.233, 7.037, 21.972], [0.999, 0.914, 14.195], [6.459, 6.893, 17.199], [9.487, 8.191, 22.402], [7.735, 8.506, 20.588], [4.236, 8.505, 20.583], [3.886, 0.619, 16.093], [2.893, 5.753, 16.187], [4.232, 1.79, 21.975], [8.176, 4.756, 16.552], [4.506, 3.285, 18.226], [6.105, 9.762, 18.787], [9.544, 3.295, 17.183], [1.734, 7.006, 18.157], [0.729, 1.791, 21.973], [0.544, 4.967, 16.916], [0.728, 3.257, 20.582], [0.731, 7.041, 21.968], [2.47, 8.989, 14.392], [0.782, 2.345, 16.546], [9.616, 6.042, 15.8], [5.988, 0.5, 22.346], [4.231, 3.252, 20.58], [2.481, 5.748, 22.334], [9.484, 9.628, 20.875], [7.727, 5.783, 20.391], [2.48, 4.371, 20.869], [7.729, 3.256, 20.584], [0.723, 5.781, 20.388], [8.071, 1.24, 16.396], [5.865, 7.911, 14.69], [6.054, 4.445, 18.751], [0.528, 9.668, 15.02], [2.691, 4.482, 18.551], [2.482, 8.188, 22.4], [3.896, 0.584, 13.236], [4.293, 0.057, 18.07], [9.218, 4.378, 18.788], [5.982, 5.748, 22.348], [0.282, 7.79, 15.871], [5.982, 8.19, 22.405], [4.533, 9.952, 14.706], [5.987, 9.623, 20.877], [7.739, 0.533, 20.393], [0.249, 8.242, 17.903], [7.628, 5.686, 18.288], [5.98, 4.375, 20.874], [0.626, 10.125, 16.876], [9.479, 2.942, 22.402], [2.482, 0.499, 22.342], [7.733, 7.038, 21.976], [2.48, 2.94, 22.4], [4.47, 3.701, 16.284], [9.361, 9.601, 18.744], [0.734, 8.508, 20.578], [9.478, 5.749, 22.344], [2.485, 9.624, 20.875], [8.993, 9.799, 9.226], [9.845, 4.129, 14.763], [9.563, 1.724, 18.441], [3.106, 2.226, 16.076], [0.246, 9.732, 11.379], [0.562, 3.064, 12.422], [2.131, 0.926, 12.752], [4.389, 1.496, 11.88], [9.208, 6.962, 17.665], [4.694, 8.458, 10.74], [8.816, 6.923, 14.208], [9.238, 4.217, 12.891], [8.325, 9.938, 12.809], [4.149, 8.235, 12.555]]}, "run_times": ["melt and quench of 2 cells with the learned potential PET-MAD, 64 runs (158 atoms): 1,994 to 8,509 s each on 4 vCPUs (AMD EPYC, Intel Xeon).", "r²SCAN relaxation, 126 runs (158 atoms): 89 to 1,089 s each on 16 vCPUs (AMD EPYC, Intel Xeon).", "HSE06 single point, 4 runs (158 atoms): 384 to 628 s each on 16 vCPUs (AMD EPYC, Intel Xeon)."]}